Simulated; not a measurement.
{"formula": "NaAgZnF4", "space_group": "Imma", "property": "point defect", "of": {"defect": "Mg on Na's site"}, "method": {"name": "r²SCAN supercell at one k-point, searched from several starting structures in PBEsol, corrected for its size, and set against HSE06's band edges", "program": "VASP 6.6.1, with our DFT code for the band edges and the permittivity, and pydefect 0.10.1 for the correction"}, "notes": ["Charges from +1 to −1 were calculated, in a supercell of 84 atoms whose images lie 11.3 Å apart. There, at one mean-value k-point, away from Γ, VASP relaxed ten defect structures with PBEsol, and then, with r²SCAN, the best at each charge that the defect held. A relaxation stops, often at its first step in the second functional, once it is predicted to gain under 4 meV more in the first or 8 meV in the second, and that gain is counted. One that runs out of steps may have up to 50 meV left. The size correction (after Kumagai and Oba) uses a static permittivity of 5.4 to 6.9 by axis.", "Only the nearest neighbours are listed, so longer bonds may be left out.", "The remaining notes are on the crystal's structure and ground state.", "r²SCAN puts Cu's and Ag's filled d levels too high, so such a compound's gap is typically 1 to 2 eV too narrow, and can close."], "caution": "Some of these results are doubtful; see the notes after them.", "structure": {"cell": {"a": 6.292, "b": 6.698, "c": 9.392}, "sites": [["Na", "4a", 0, 0, 0], ["Ag", "4e", 0, 0.25, 0.6296], ["Zn", "4c", 0.25, 0.25, 0.25], ["F", "8h", 0, 0.0468, 0.244], ["F", "8i", 0.2338, 0.25, 0.0404]], "relaxed_in": "r²SCAN", "starting_structure": "a calculated one from the Alexandria database"}, "values": {"stable_charges": null, "transition_levels": null, "formation_energy_with_fermi_level_at_valence_band_top_eV": null, "formation_energy_with_fermi_level_in_mid_gap_eV": null}, "ground_state": {"method": "r²SCAN", "program": "our DFT code", "energy_above_hull_meV_per_atom": 48, "magnetic_order": "none"}, "notes_on_the_results": {"notes": ["The band edges are HSE06's, by our DFT code, 3.8 eV apart. Aligned by the mean electrostatic potential, HSE06's valence-band top lies 1.05 eV below r²SCAN's, and its conduction-band bottom 0.55 eV above r²SCAN's, whose gap is 2.18 eV with the supercell's settings. Unless it is said below, a deep level stays put while those edges move, so its depth changes by that edge's shift.", "The defect's levels aren't settled, since at a charge of −1 the whole cell rearranged. Started from the same rearrangement, the perfect supercell gains nothing that matters in PBEsol, so the rearrangement is the defect's own, and reaches too far for this cell.", "The study goes on without counting those runs of the defect, so none of the numbers below is settled. That leaves no calculated state at a charge of −1, though one there may be stable. It may lie far lower, so any formation energy below may be far too high, and any charge beyond those that were calculated is a guess. As the Fermi level rises through the gap, the defect's charge goes from +1 to 0. (+1/0) is shallow: no deeper state of its electron was found, and a hydrogen-like model with a calculated band mass of 0.55 free-electron masses binds it by roughly 0.2 eV.", "At a charge of +1, it has 6 F at 1.98 to 2.04 Å, where Na had 6 F at 2.26 to 2.31 Å.", "Formation energy, not settled: 0.96 eV with the Fermi level in mid-gap (−0.93 eV at the valence-band top and 2.65 eV at the conduction-band bottom), under the conditions of growth that favour the defect most, with chemical potentials, counted from the elements at 0 K, of −7.54 eV for Mg and −4.01 eV for Na, in equilibrium with solid AgF from our own calculations, solid NaZnF₃ from the Materials Project, solid Ag₅F₄ from our own calculations, solid AgMgF₃ from the Materials Project and solid Ag₂ZnF₄ from OQMD. Where the energy is below zero, the defect would form until it had moved the Fermi level. These energies put the crystal 48 meV per atom above its competing phases of other formulas, so it is taken as level with them, which narrows the chemical potentials' range or fixes them.", "At a charge of −1 at least one starting structure didn't settle, or rearranged the whole cell, and is left out. At a charge of −1 the extra electrons spread widely from each of the search's usual starting structures that settled in PBEsol, whose conduction band lies too low. So four distorted starting structures were relaxed again at a k-point where that band lies 0.70 eV higher. The lowest structure that kept those electrons localised is the best at that charge back at the usual k-point, but its distortion reaches too far for this cell. A DX centre isn't ruled out.", "These further numbers aren't settled. A state at a charge of −1 isn't counted, since the whole cell rearranged. If it is counted, then by r²SCAN's own states, at +1 and −1, (+1/−1) lies 0.18 eV below the conduction-band bottom."], "on_the_method": {"known_error": "Twenty donors' levels were 0.15 eV from measured ones on average, but the seven deeper than 0.1 eV were 0.4 off and the worst 1.4; formation energies were 0.5 eV off for Schottky and Frenkel pairs, nearly all in halides, and a like calculation of neutral oxygen vacancies was 0.8 eV off."}}, "run_times": {"this_property": ["Our DFT code, r²SCAN single point (14 atoms, 48 k-points): 10 s on 4 vCPUs (Intel Xeon).", "Our DFT code, HSE06 single point with band energies (14 atoms, 48 k-points, bands at 1 k-point): 52 s on 16 vCPUs (Intel Xeon).", "Our DFT code, r²SCAN single point with band energies (14 atoms, 5×5×5 k-mesh, bands at 4 k-points): 16 s on 4 vCPUs (Intel Xeon).", "Our DFT code, r²SCAN DFPT Γ-point phonons, permittivity and Born charges with their ground state (14 atoms, 72 k-points, further k-points of its own for the field's response): 79 s on 16 vCPUs (Intel Xeon).", "pydefect, finite-size charge corrections, 11 runs: 1 to 3 s each on 4 vCPUs (AMD EPYC), summing to 22 s.", "Its runs, timed or not, include those on the perfect crystal, and any on an element, but not those behind its hull of competing phases."]}}